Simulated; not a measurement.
{"formula": "N3H13S2O8", "space_group": "C2/c", "property": "Bader charges", "method": {"name": "r²SCAN+rVV10, with Bader's analysis of the density", "program": "our DFT code", "known_error": "In our tests on over 100 crystals, our DFT code's and VASP's mean charges of an element differed by 0.01 e in the median, and by about 0.3 e at most, in perchlorates, where our DFT code's match a calculation with all the electrons."}, "notes": ["Sites are numbered by element in the order of the structure's list, and are given only where an element's atoms differ by 0.05 e or more.", "A Bader charge is not an oxidation state: in a salt it's usually smaller, and in an alloy it also counts how the atoms share the space.", "Our own script averages the atoms' charges, and gives any maximum of the density on a bond between two like atoms of a non-metal or metalloid to those atoms.", "The remaining notes are on the crystal's structure and ground state.", "In a crystal of molecules, the gap in r²SCAN+rVV10 was typically 35 to 45% narrower than by G₀W₀ in our tests."], "structure": {"cell": {"a": 15.307, "b": 5.698, "c": 9.961, "beta": 99.96}, "sites": [["N", "4e", 0, 0.2807, 0.25], ["N", "8f", 0.1937, 0.2928, 0.6468], ["H", "4a", 0, 0, 0], ["H", "8f", 0.0363, 0.3844, 0.324], ["H", "8f", 0.0445, 0.179, 0.2107], ["H", "8f", 0.1567, 0.3651, 0.561], ["H", "8f", 0.1875, 0.1126, 0.6422], ["H", "8f", 0.172, 0.3531, 0.7325], ["H", "8f", 0.2419, 0.1534, 0.3515], ["S", "8f", 0.1147, 0.2045, 0.9587], ["O", "8f", 0.0139, 0.1825, 0.9457], ["O", "8f", 0.1315, 0.4346, 0.8994], ["O", "8f", 0.1529, 0.1956, 0.1047], ["O", "8f", 0.1456, 0.0103, 0.8831]], "relaxed_in": "r²SCAN+rVV10", "starting_structure": "a calculated one from the Materials Project"}, "values": {"mean_charges_e": {"N": -1.17, "H": 0.52, "S": 4.05, "O": -1.41}, "charges_of_unlike_sites_e": {"H1": 0.65, "H2": 0.51, "H3": 0.5, "H4": 0.5, "H5": 0.51, "H6": 0.5, "H7": 0.52}, "mean_basin_volumes_Å3": {"N": 14.9, "H": 2.4, "S": 3.6, "O": 16.4}}, "ground_state": {"method": "r²SCAN+rVV10", "program": "our DFT code", "energy_above_hull_meV_per_atom": 0, "magnetic_order": "none"}, "run_times": {"this_property": ["Our DFT code, r²SCAN+rVV10 single point with Bader charges (52 atoms, 108 k-points): 28 s on 16 vCPUs (Intel Xeon)."]}}